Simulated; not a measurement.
{"property": "core-level binding energies and their shifts (XPS)", "molecule": "ZrI4", "molecule_name": "zirconium tetraiodide", "structure_from": "One conformer of a single free molecule, which r²SCAN+rVV10 in our DFT code relaxed from the learned potential OrbMol's. Some such vapours are largely dimers, and some of these compounds may never have been made.", "series": ["Core levels of compounds of Zr, as free molecules, changing the ligands", "Core levels of the compounds MI4, as free molecules, changing the central atom M"], "definition": "A binding energy is the energy that takes one electron out of that atom's core shell, with the other electrons relaxed and the nuclei held, as in the main line of an X-ray photoelectron spectrum (XPS). It counts from the vacuum level. A shift is this line less the other, so that a positive one is a higher binding energy. Its initial-state part is the change in the depth of the shell's Kohn–Sham level without a hole, and its final-state part is the rest, which is negative where the hole is better screened. Satellites, multiplets and vibrations are left out.", "method": "Plane-wave PAW DFT in VASP 6.6.1, in r²SCAN, HSE06, RPBE and PBEsol, all on that one structure, with a cutoff of 450 eV, real-space projectors, Gaussian smearing of 0.05 eV and a cube 15 Å wide, with the Coulomb kernel cut off. The PAW files are Zr_sv and I. Each energy is the difference of two self-consistent total energies, with and without the hole (ΔSCF). The hole is spherical and has no spin, and the rest of the core is frozen. The runs have no spin. The electron leaves the molecule. With a hole the bands' fillings are held, with few or no empty bands, so VASP's warnings of too few bands and of their order are expected. The energy is minimised until a step gains under 3 meV, or for at most 40 steps (twice, if those still gain over 30), in PBEsol from the ground state's orbitals, and then in each other functional from the last one's. That aims at the state which grows out of the ground state, though where the hole pulls an empty level down, electrons can drift into it. Charges are Bader's, from critic2, and count the hole's own. They're only a rough guide to a shift, since a hole makes its atom's basin swell, and the border between two atoms of one element moves easily.", "scale": "The calculation gives only differences, so each functional is made to match one measured line of each element, which no shift depends on: Zr 3d5/2 at 178.8 eV from the Fermi level in zirconium (as given by the X-Ray Data Booklet), with HSE06 made to match r²SCAN on ZrCl4 gas instead; I 3d5/2 at 627.56 eV in HI gas (as given by Beach, 1985). ", "known_errors": "Our lab check was on free molecules. r²SCAN missed 90 measured shifts between two gases or two atoms of one by 0.14 eV on average, or 7% of their mean size (HSE06 by 0.16 eV, RPBE by 0.21 eV and PBEsol by 0.17 eV), and by 0.8 at most, and had the right sign in 86 of the 86 of 0.2 eV or more. That met our own marks. It didn't cover all of this molecule's elements. A transition metal's own line in a compound is less sure: r²SCAN missed 6 measured shifts of Ti, Cr, Fe and Co between gases by 0.45 eV on average, or 18% (HSE06 by 0.30 eV). The scale of Zr is set in a metallic crystal, and carries over to other materials less well. On such scales r²SCAN's binding energies of gases were off from measurements by -0.1 to +0.1 eV for Sn, -1.2 to -0.3 eV for Ti, -1.1 to -0.3 eV for Cr, +0.3 to +0.4 eV for Fe and +0.2 to +0.9 eV for Co (at most 0.3%), and no other element was tested. A distance between such a line and another element's has that error too, and shifts between like compounds should be surer. On the molecules by which we chose the PAW files, r²SCAN's shifts differed on average from those of all-electron PySCF, whose whole core relaxes, by 0.05 eV for Zr (2%; 4 molecules; 0.05 eV in the final-state part alone) and 0.05 eV for I (1%; 3 molecules; 0.32 eV in the final-state part alone). A line also depends on its structure: bonds 0.02 Å shorter moved one molecule's Hf 4f by 0.22 eV.", "second_code": "PySCF repeated the shifts on the same structures, also with a spherical hole that has no spin, but always in the line's own shell, and with the whole core relaxed. Its r²SCAN has all electrons, scalar relativity (X2C), and Dyall's triple-zeta basis, with its core functions on the hole's atom. That missed 84 of our check's measured shifts by 0.14 eV on average, or 7%, where VASP's r²SCAN missed them by 0.13.", "lines": [{"line": "Zr 3d5/2", "atom": "Zr1", "which_is": "Zr bonded to 4 I", "atoms_like_it_with_itself": 1, "bond_lengths_ang": {"I": [2.69, 2.69, 2.69, 2.69]}, "binding_energy_eV": {"r²SCAN": 188.07, "HSE06": 188.08, "RPBE": 187.68, "PBEsol": 187.72}, "shifts": [{"from": "free ZrCl4's Zr bonded to 4 Cl", "eV": {"r²SCAN": -1.28, "HSE06": -1.27, "RPBE": -1.31, "PBEsol": -1.23}, "initial-state_part_in_r²SCAN_eV": -0.29, "final-state_part_in_r²SCAN_eV": -0.99}], "that_shift_in_PySCF": {"eV": {"r²SCAN": -1.24}}, "in_r²SCAN": {"bader_charge_without_and_with_the_hole_e": [1.92, 1.64]}}, {"line": "I 3d5/2", "atom": "I2", "which_is": "I bonded to Zr", "atoms_like_it_with_itself": 4, "bond_lengths_ang": {"Zr": [2.69]}, "binding_energy_eV": {"r²SCAN": 626.21, "HSE06": 626.26, "RPBE": 626.14, "PBEsol": 626.24}, "shifts": [{"from": "free HI's I bonded to H", "eV": {"r²SCAN": -1.35, "HSE06": -1.3, "RPBE": -1.42, "PBEsol": -1.32}, "initial-state_part_in_r²SCAN_eV": 0.0, "final-state_part_in_r²SCAN_eV": -1.35}], "that_shift_in_PySCF": {"eV": {"r²SCAN": -1.24}}, "in_r²SCAN": {"bader_charge_without_and_with_the_hole_e": [-0.48, 0.15]}}], "agreement_of_the_functionals": {"shifts_whose_sign_they_agree_on": 2, "shifts_whose_sign_they_disagree_on": 0, "their_mean_span": "0.10 eV, or 8% of the shifts' mean size"}, "structure": {"about": "In Å. The atoms with lines are numbered.", "atoms": ["Zr1 0.00 0.00 0.00", "I2 -0.82 2.54 0.32", "I -1.80 -1.35 -1.47", "I 2.37 -0.02 -1.26", "I 0.25 -1.17 2.40"]}, "run_times": ["a molecule's ground state and core hole in PySCF, in r²SCAN, 2 runs (5 atoms): 155 to 188 s each on 16 vCPUs (AMD EPYC, Intel Xeon)."]}